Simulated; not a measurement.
{"formula": "NbVCo2Ge2", "space_group": "Pm", "property": "electric field gradients and quadrupole couplings", "method": {"name": "r²SCAN", "program": "dft", "known_error": "In our tests on 74 crystals, 83 quadrupole couplings of various elements lay typically 10% from the measured ones, and within 25% four times in five, though small ones can be far off."}, "notes": ["The gradients are for atoms at rest. Vzz is the tensor's principal value of largest size. A coupling is the size of eQVzz/h, for the isotope's tabulated quadrupole moment Q (Stone, IAEA, INDC(NDS)-0833, 2021). A site's number counts its element's sites in the structure's order.", "The remaining notes are on the crystal's structure and ground state.", "r²SCAN puts the magnetic metals Cr, Fe and Co too low in energy beside many of their compounds, so one that has been made can seem unstable, most of all where that element is among its competing phases.", "In an intermetallic compound, boride, carbide or silicide of a transition metal, the gap in r²SCAN can be too wide as well as too narrow."], "caution": "Some of these results are doubtful; see the notes after them.", "structure": {"cell": {"a": 7.884, "b": 3.943, "c": 11.825, "beta": 109.45}, "sites": [["Nb", "1a", 0, 0, 0], ["Nb", "1a", 0.2496, 0, 0.4972], ["Nb", "1a", 0.5022, 0, 0.0009], ["Nb", "1b", 0.1238, 0.5, 0.747], ["V", "1a", 0.7498, 0, 0.4989], ["V", "1b", 0.3763, 0.5, 0.251], ["V", "1b", 0.6264, 0.5, 0.7488], ["V", "1b", 0.8759, 0.5, 0.2503], ["Co", "1a", 0.0541, 0, 0.6192], ["Co", "1a", 0.3168, 0, 0.1299], ["Co", "1a", 0.5677, 0, 0.6243], ["Co", "1a", 0.8153, 0, 0.131], ["Co", "1b", 0.1865, 0.5, 0.3692], ["Co", "1b", 0.4427, 0.5, 0.8715], ["Co", "1b", 0.6865, 0.5, 0.3745], ["Co", "1b", 0.9309, 0.5, 0.872], ["Ge", "1a", 0.1257, 0, 0.2491], ["Ge", "1a", 0.3805, 0, 0.7473], ["Ge", "1a", 0.6276, 0, 0.2546], ["Ge", "1a", 0.8692, 0, 0.7465], ["Ge", "1b", 0.2523, 0.5, 0.0024], ["Ge", "1b", 0.5058, 0.5, 0.4993], ["Ge", "1b", 0.7518, 0.5, 0.0024], ["Ge", "1b", 0.9924, 0.5, 0.4937]], "relaxed_in": "r²SCAN", "starting_structure": "a calculated one from the Open Quantum Materials Database"}, "values": {"sites": {"Nb1": {"Vzz_1e21_V_per_m2": -0.89, "asymmetry": 0.38, "Vzz_axis": "at 55° to its shortest bond (to Co)", "isotope": "93Nb", "quadrupole_coupling_size_MHz": 6.9, "highest_NQR_line_MHz": 1.14}, "Nb2": {"Vzz_1e21_V_per_m2": -1.28, "asymmetry": 0.64, "Vzz_axis": "at 55° to its shortest bond (to Co)", "isotope": "93Nb", "quadrupole_coupling_size_MHz": 9.9, "highest_NQR_line_MHz": 1.59}, "Nb3": {"Vzz_1e21_V_per_m2": -0.45, "asymmetry": 0.63, "Vzz_axis": "at 17° to its shortest bond (to Co)", "isotope": "93Nb", "quadrupole_coupling_size_MHz": 3.48, "highest_NQR_line_MHz": 0.561}, "Nb4": {"Vzz_1e21_V_per_m2": -0.92, "asymmetry": 0.88, "Vzz_axis": "at 81° to its shortest bond (to Co)", "isotope": "93Nb", "quadrupole_coupling_size_MHz": 7.11, "highest_NQR_line_MHz": 1.11}, "V1": {"Vzz_1e21_V_per_m2": -0.39, "asymmetry": 0.03, "isotope": "51V", "quadrupole_coupling_size_MHz": 0.495, "highest_NQR_line_MHz": 0.106}, "V2": {"Vzz_1e21_V_per_m2": 0.52, "asymmetry": 0.41, "isotope": "51V", "quadrupole_coupling_size_MHz": 0.657, "highest_NQR_line_MHz": 0.138}, "V3": {"Vzz_1e21_V_per_m2": 0.65, "asymmetry": 0.01, "isotope": "51V", "quadrupole_coupling_size_MHz": 0.822, "highest_NQR_line_MHz": 0.176}, "V4": {"Vzz_1e21_V_per_m2": 0.197, "asymmetry": 0.63, "isotope": "51V", "quadrupole_coupling_size_MHz": 0.247, "highest_NQR_line_MHz": 0.051}, "Co1": {"Vzz_1e21_V_per_m2": 2.23, "asymmetry": 0.05, "isotope": "59Co", "quadrupole_coupling_size_MHz": 22.7, "highest_NQR_line_MHz": 4.85}, "Co2": {"Vzz_1e21_V_per_m2": -2.22, "asymmetry": 0.9, "isotope": "59Co", "quadrupole_coupling_size_MHz": 22.6, "highest_NQR_line_MHz": 4.42}, "Co3": {"Vzz_1e21_V_per_m2": -1.88, "asymmetry": 0.04, "isotope": "59Co", "quadrupole_coupling_size_MHz": 19.1, "highest_NQR_line_MHz": 4.08}, "Co4": {"Vzz_1e21_V_per_m2": -2.23, "asymmetry": 0.87, "isotope": "59Co", "quadrupole_coupling_size_MHz": 22.7, "highest_NQR_line_MHz": 4.47}, "Co5": {"Vzz_1e21_V_per_m2": -2.14, "asymmetry": 1.0, "isotope": "59Co", "quadrupole_coupling_size_MHz": 21.8, "highest_NQR_line_MHz": 4.17}, "Co6": {"Vzz_1e21_V_per_m2": 2.24, "asymmetry": 0.11, "isotope": "59Co", "quadrupole_coupling_size_MHz": 22.8, "highest_NQR_line_MHz": 4.87}, "Co7": {"Vzz_1e21_V_per_m2": 0.093, "asymmetry": 0.2, "isotope": "59Co", "quadrupole_coupling_size_MHz": 0.946, "highest_NQR_line_MHz": 0.202}, "Co8": {"Vzz_1e21_V_per_m2": 2.31, "asymmetry": 0.14, "isotope": "59Co", "quadrupole_coupling_size_MHz": 23.4, "highest_NQR_line_MHz": 5.01}, "Ge1": {"Vzz_1e21_V_per_m2": -2.63, "asymmetry": 0.09, "isotope": "73Ge", "quadrupole_coupling_size_MHz": 12.5, "highest_NQR_line_MHz": 2.08}, "Ge2": {"Vzz_1e21_V_per_m2": 2.33, "asymmetry": 0.69, "isotope": "73Ge", "quadrupole_coupling_size_MHz": 11.0, "highest_NQR_line_MHz": 1.76}, "Ge3": {"Vzz_1e21_V_per_m2": -1.28, "asymmetry": 0.61, "isotope": "73Ge", "quadrupole_coupling_size_MHz": 6.07, "highest_NQR_line_MHz": 0.98}, "Ge4": {"Vzz_1e21_V_per_m2": -1.81, "asymmetry": 0.03, "isotope": "73Ge", "quadrupole_coupling_size_MHz": 8.56, "highest_NQR_line_MHz": 1.43}, "Ge5": {"Vzz_1e21_V_per_m2": -1.94, "asymmetry": 0.64, "isotope": "73Ge", "quadrupole_coupling_size_MHz": 9.21, "highest_NQR_line_MHz": 1.48}, "Ge6": {"Vzz_1e21_V_per_m2": 2.11, "asymmetry": 0.33, "isotope": "73Ge", "quadrupole_coupling_size_MHz": 10.0, "highest_NQR_line_MHz": 1.66}, "Ge7": {"Vzz_1e21_V_per_m2": 2.53, "asymmetry": 0.44, "isotope": "73Ge", "quadrupole_coupling_size_MHz": 12.0, "highest_NQR_line_MHz": 1.97}, "Ge8": {"Vzz_1e21_V_per_m2": -1.67, "asymmetry": 0.51, "isotope": "73Ge", "quadrupole_coupling_size_MHz": 7.93, "highest_NQR_line_MHz": 1.29}}}, "ground_state": {"method": "r²SCAN", "program": "dft", "energy_above_hull_meV_per_atom": 15, "magnetic_order": "none"}, "notes_on_the_results": {"notes": ["By Löwdin's projections, Nb1's d orbitals hold 4.29 electrons, and dxy + dx²−y² − (dxz + dyz)/2 − dz² is −0.02, with z along the axis of Vzz; Nb2's d orbitals hold 4.28 electrons, and dxy + dx²−y² − (dxz + dyz)/2 − dz² is −0.02, with z along the axis of Vzz; Nb4's d orbitals hold 4.27 electrons, and dxy + dx²−y² − (dxz + dyz)/2 − dz² is 0.00, with z along the axis of Vzz. These counts move charge from anions to cations, so they compare only between sites with like neighbours, and to about 0.03 electron. A positive imbalance makes Vzz more positive, but uneven p orbitals, which aren't counted, often outweigh it.", "Where the asymmetry is near 1, Vzz's sign and axis say little."]}, "run_times": {"this_property": ["r²SCAN single point with electric field gradients (24 atoms, 120 k-points): 71 s on 16 vCPUs (Intel Xeon).", "r²SCAN single point (24 atoms, 120 k-points): 58 s on 16 vCPUs (AMD EPYC).", "Together these used 34 vCPU-minutes."]}}